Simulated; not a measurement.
{"formula": "Ra2AmIrO6", "space_group": "Fm-3m", "property": "Mössbauer parameters", "of": {"nucleus": "193Ir"}, "method": {"name": "r²SCAN", "program": "dft", "known_error": "In our tests its isomer shifts missed 7 measured ones by 0.12 mm/s on average, of a range of 2.5, but none was in an alloy."}, "notes": ["The parameters are for atoms at rest. They are calculated with harder PAW data than usual. Velocities are for the γ ray of 73 keV.", "The hyperfine field rests on the calculated magnetic order, leaves out its orbital and dipolar parts, which can be as large, and isn't given as a value. It has hardly been tested at this nucleus, and may be several times off.", "The isomer shift is against Ir metal, from the density at the nucleus by a straight line that is fitted to the measured shifts of 7 sites. So few sites make the known error itself unsure, and five of them are complex ions, which we calculated in salts of our own choice.", "The values leave out spin–orbit coupling.", "The remaining notes are on the crystal's structure and ground state.", "Nearly all the compounds of Am and Ra from which the hull is built are copies of like elements' compounds, so a missing competing phase is likelier than usual.", "A partly filled 5f shell has several states in r²SCAN, and a calculation can end in one that is up to 0.1 eV per atom above the lowest, with another gap and another ranking of the magnetic orders. In our tests against measurement, r²SCAN bound trivalent americium too weakly, by about 0.8 eV for each Am atom, and tetravalent by 0.4. So it can make americium divalent where it really isn't.", "The ground state's moments on americium are the spins alone, without the orbital moments that spin–orbit coupling brings. In trivalent americium, the usual kind, the orbital moment cancels the spin, so americium may really have no moment.", "r²SCAN puts the filled 5f levels of americium too high and the empty ones too low, which can close a gap, and then makes its magnetic order unreliable.", "Without a U, r²SCAN can turn an insulating oxide or halide with moments into a metal.", "The magnetic orders were compared without spin–orbit coupling, which is strong on Ir, and can change which is lowest.", "r²SCAN can give a metal moments that are too large, or that the real one lacks, and can choose the wrong order."], "structure": {"cell": {"a": 8.501}, "sites": [["Ra", "8c", 0.25, 0.25, 0.25], ["Am", "4a", 0, 0, 0], ["Ir", "4b", 0.5, 0.5, 0.5], ["O", "24e", 0.2651, 0, 0]], "relaxed_in": "r²SCAN", "starting_structure": "a guess, made by putting other elements into another crystal's structure, with its cell estimated from like compounds, by learned potentials and a fit to DFT's volumes"}, "values": {"sites": {"Ir": {"isomer_shift_mm_per_s": -0.63, "quadrupole_splitting_mm_per_s": 0, "contact_hyperfine_field_T": null}}}, "ground_state": {"method": "r²SCAN", "program": "dft", "energy_above_hull_meV_per_atom": 3, "magnetic_order": "ferrimagnetic"}, "notes_on_the_results": {"notes": ["At Ir the calculation gives a contact hyperfine field of +44.5 T, counted as positive along the crystal's net spin moment.", "By Löwdin's projections, Ir's d orbitals hold 6.91 electrons. These counts move charge from anions to cations, so they compare only between sites with like neighbours, and to about 0.03 electron."]}, "run_times": {"this_property": ["r²SCAN single point with electric field gradients, 2 runs (10 atoms, spin-polarised, 800 eV cutoff): 57 s (14×14×14 k-mesh) and 66 s (11×11×11 k-mesh) on 16 vCPUs.", "r²SCAN single point (10 atoms, 8×8×8 k-mesh, spin-polarised): 57 s on 4 vCPUs (Intel Xeon).", "Together these used 37 vCPU-minutes."]}}